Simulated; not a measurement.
{"formula": "ThSiO4", "space_group": "I4_1/amd", "property": "infrared spectrum", "method": {"name": "r²SCAN, from the harmonic vibrations at Γ and the Born charges", "program": "dft", "known_error": "In our tests of r²SCAN on 200 measured infrared and Raman lines of 41 crystals, half of the frequencies were within 1.6% and nine in ten within 7%, soft ones worst, but no intensity was compared with a measurement."}, "notes": ["By symmetry, the optical modes are 2A1g + 4B1g + B2g + 5Eg, seen in Raman spectra alone; 3A2u + 4Eu, seen in infrared spectra alone; and A1u + A2g + B1u + 2B2u, seen in neither.", "Only a few kinds of bond are examined in naming a mode's motion, so it may also stretch others.", "The lines are at their harmonic, transverse frequencies. Stability away from Γ wasn't calculated. Intensities are areas, averaged over directions and for a mole of the formula as it's written. A relative one has the largest as 100, and is null where symmetry forbids the line. Brackets give the direction of the field that is absorbed. Only the main shares of the kinetic energy are given.", "The values leave out spin–orbit coupling.", "The remaining notes are on the crystal's structure and ground state.", "The gap in r²SCAN is typically 20 to 30% too narrow, by our tests."], "structure": {"origin_choice": 2, "cell": {"a": 7.151, "c": 6.328}, "sites": [["Th", "4a", 0, 0.75, 0.125], ["Si", "4b", 0, 0.25, 0.375], ["O", "16h", 0, 0.0738, 0.2098]], "relaxed_in": "r²SCAN", "starting_structure": "a measured one from the Crystallography Open Database"}, "values": {"infrared_active_lines": 7, "strongest_line_cm-1": 829, "its_intensity_km_per_mol": 2497, "total_intensity_km_per_mol": 5990, "highest_polar_longitudinal_frequency_cm-1": 1038, "lines": [{"frequency_cm-1": 121, "symmetry": "B1g", "relative_intensity": null, "raman_active": true, "kinetic_energy": "Th 96%"}, {"frequency_cm-1": 126, "symmetry": "B1u", "relative_intensity": null, "raman_active": false, "kinetic_energy": "O 100%", "motion": "turns SiO₄ groups"}, {"frequency_cm-1": 128, "symmetry": "Eg", "relative_intensity": null, "raman_active": true, "kinetic_energy": "Th 74%, O 16%"}, {"frequency_cm-1": 190, "symmetry": "Eg", "relative_intensity": null, "raman_active": true, "kinetic_energy": "O 74%, Th 21%"}, {"frequency_cm-1": 193, "symmetry": "Eu (⊥ c)", "relative_intensity": 35, "raman_active": false, "kinetic_energy": "O 55%, Th 28%, Si 17%", "motion": "shifts SiO₄ groups"}, {"frequency_cm-1": 213, "symmetry": "A2g", "relative_intensity": null, "raman_active": false, "kinetic_energy": "O 100%", "motion": "turns SiO₄ groups"}, {"frequency_cm-1": 263, "symmetry": "B2g", "relative_intensity": null, "raman_active": true, "kinetic_energy": "O 100%", "motion": "bends SiO₄ groups"}, {"frequency_cm-1": 272, "symmetry": "A2u (∥ c)", "relative_intensity": 31, "raman_active": false, "kinetic_energy": "O 66%, Th 26%", "motion": "shifts SiO₄ groups"}, {"frequency_cm-1": 281, "symmetry": "Eg", "relative_intensity": null, "raman_active": true, "kinetic_energy": "O 74%, Si 22%", "motion": "stretches Th–O"}, {"frequency_cm-1": 302, "symmetry": "B1g", "relative_intensity": null, "raman_active": true, "kinetic_energy": "O 73%, Si 24%", "motion": "shifts SiO₄ groups"}, {"frequency_cm-1": 310, "symmetry": "Eu (⊥ c)", "relative_intensity": 9, "raman_active": false, "kinetic_energy": "O 99%", "motion": "turns SiO₄ groups"}, {"frequency_cm-1": 365, "symmetry": "A1u", "relative_intensity": null, "raman_active": false, "kinetic_energy": "O 100%", "motion": "bends SiO₄ groups"}, {"frequency_cm-1": 431, "symmetry": "A1g", "relative_intensity": null, "raman_active": true, "kinetic_energy": "O 100%", "motion": "bends SiO₄ groups"}, {"frequency_cm-1": 440, "symmetry": "Eu (⊥ c)", "relative_intensity": 7, "raman_active": false, "kinetic_energy": "O 67%, Si 32%", "motion": "bends SiO₄ groups"}, {"frequency_cm-1": 509, "symmetry": "Eg", "relative_intensity": null, "raman_active": true, "kinetic_energy": "O 77%, Si 22%", "motion": "bends SiO₄ groups"}, {"frequency_cm-1": 538, "symmetry": "B2u", "relative_intensity": null, "raman_active": false, "kinetic_energy": "O 100%", "motion": "bends SiO₄ groups"}, {"frequency_cm-1": 560, "symmetry": "A2u (∥ c)", "relative_intensity": 9, "raman_active": false, "kinetic_energy": "O 63%, Si 35%", "motion": "bends SiO₄ groups"}, {"frequency_cm-1": 585, "symmetry": "B1g", "relative_intensity": null, "raman_active": true, "kinetic_energy": "O 69%, Si 31%", "motion": "bends SiO₄ groups"}, {"frequency_cm-1": 829, "symmetry": "Eu (⊥ c)", "relative_intensity": 100, "raman_active": false, "kinetic_energy": "O 59%, Si 41%", "motion": "stretches Si–O antisymmetrically"}, {"frequency_cm-1": 856, "symmetry": "Eg", "relative_intensity": null, "raman_active": true, "kinetic_energy": "O 59%, Si 41%", "motion": "stretches Si–O antisymmetrically"}, {"frequency_cm-1": 880, "symmetry": "B2u", "relative_intensity": null, "raman_active": false, "kinetic_energy": "O 100%", "motion": "stretches Si–O symmetrically"}, {"frequency_cm-1": 888, "symmetry": "A1g", "relative_intensity": null, "raman_active": true, "kinetic_energy": "O 100%", "motion": "stretches Si–O symmetrically"}, {"frequency_cm-1": 909, "symmetry": "A2u (∥ c)", "relative_intensity": 48, "raman_active": false, "kinetic_energy": "O 52%, Si 48%", "motion": "stretches Si–O antisymmetrically"}, {"frequency_cm-1": 921, "symmetry": "B1g", "relative_intensity": null, "raman_active": true, "kinetic_energy": "O 56%, Si 44%", "motion": "stretches Si–O antisymmetrically"}]}, "ground_state": {"method": "r²SCAN", "program": "dft", "energy_above_hull_meV_per_atom": 0, "magnetic_order": "none"}, "notes_on_the_results": {"notes": ["The Born charges, as means over directions and each element's atoms, are 5.46 for Th, 3.52 for Si and −2.25 for O. A line's dipole needn't follow from the mean Born charges, since their principal values run from −3.32 to −1.09 for O."]}, "run_times": {"this_property": ["r²SCAN DFPT Γ-point phonons, permittivity and Born charges with their ground state (12 atoms, 4×4×4 k-mesh, further k-points of its own for the field's response): 2.1 min on 4 vCPUs (AMD EPYC 7R43)."]}}